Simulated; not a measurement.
{"formula": "Zr3Pd3Sb4", "space_group": "I-43d", "property": "relaxed structure and formation energy", "method": {"name": "r²SCAN", "program": "dft", "known_error": "On compounds other than oxides and halides in our tests, it missed measured formation enthalpies by 0.06 eV per atom and volumes by 1.6% on average. Its competing phases and elements may have used any of our builds. Put on one zero, their energies agreed within 0.13 meV per atom in nine of ten, but about one magnetic run in fifty ended in another state."}, "notes": ["A learned potential took the relaxation's first steps, and DFT finished it. No distortion of lower symmetry was looked for, except any that an order of spins or orbitals brings, so the crystal may be unstable against one.", "The values with spin–orbit coupling rest on a further run, with no atom moved. All the others leave it out.", "The hull is built from a list of measured and predicted phases of these elements, in the same method. Most of those were relaxed by a learned potential and then loosely by DFT, which in a few left the potential's cell as it was.", "In our tests the cohesive energies of 22 transition metals missed by 0.4 eV per atom on average, and a compound carries its elements' errors in proportion.", "The formation energy is relative to ω-Zr (lower in r²SCAN than its usual form), fcc Pd (ferromagnetic in r²SCAN, unlike the real metal; the moments lower that metal by about 10 meV per Pd atom) and rhombohedral Sb.", "Our list of phases has no other structure of this formula, so none was compared."], "caution": "Some of these results are doubtful; see the notes after them.", "values": {"formation_energy_eV_per_atom": -0.757, "energy_above_hull_meV_per_atom": 58, "cohesive_energy_eV_per_atom": 4.71, "band_gap_eV": 0.69, "gap_is_direct": false, "least_direct_gap_eV": 0.96, "density_g_per_cm3": 8.58, "volume_Å3_per_atom": 20.89, "magnetic_order": "none", "formation_energy_with_spin_orbit_eV_per_atom": -0.754, "band_gap_with_spin_orbit_eV": 0.63, "least_direct_gap_with_spin_orbit_eV": 0.88, "dimensions_of_bonding": 3, "is_polar": false, "nearest_neighbours_Å": {"Pd–Sb": 2.66, "Zr–Pd": 2.88}, "neighbours": {"Zr": "4 Pd at 2.88 Å and 8 Sb (4 at 3.20 and 4 at 3.32 Å)", "Pd": "4 Sb at 2.66 Å and 4 Zr at 2.88 Å", "Sb": "3 Pd at 2.66 Å and 6 Zr (3 at 3.20 and 3 at 3.32 Å)"}, "shortest_distances_of_other_pairs_Å": {"Sb–Sb": 3.47}, "lowest_mixture_of_other_formulas": [{"formula": "Zr3Pd4Sb4", "space_group": "I-42m", "share_of_atoms": 0.825, "formation_energy_eV_per_atom": -0.832, "structure_is_from": "OQMD"}, {"formula": "ZrSb", "space_group": "Cmcm", "share_of_atoms": 0.087, "formation_energy_eV_per_atom": -0.814, "structure_is_from": "the Materials Project"}, {"formula": "Zr5Sb9", "space_group": "P4/n", "share_of_atoms": 0.087, "formation_energy_eV_per_atom": -0.663, "structure_is_by_analogy": true}], "energy_above_that_mixture_meV_per_atom": 58}, "structure": {"cell": {"a": 9.419}, "sites": [["Zr", "12a", 0.375, 0, 0.25], ["Pd", "12b", 0.875, 0, 0.25], ["Sb", "16c", 0.089, 0.089, 0.089]], "relaxed_in": "r²SCAN", "before_relaxation": {"source": "a calculated one from the Alexandria database", "space_group": "I-43d", "cell": {"a": 9.463}, "sites": [["Zr", "12a", 0.375, 0, 0.25], ["Pd", "12b", 0.875, 0, 0.25], ["Sb", "16c", 0.0906, 0.0906, 0.0906]]}}, "notes_on_the_results": {"notes": ["With a gap as narrow as this crystal's, r²SCAN can put the wrong valley lowest, as it does in Ge.", "The relaxed crystal is itself among the listed phases, one built by analogy with a form of Zr₃Ni₃Sb₄.", "No moments survive from a start with parallel spins.", "The band gap is indirect, from a point near k = (0.47, 0.01, 0) to Γ. The least direct gap lies at a point near k = (0.31, 0, 0). Here k is in the reciprocal axes of the conventional cell.", "Without spin–orbit coupling, a narrow gap in r²SCAN of a compound of Sb, Te, Hg or Tl can be too wide as well as too narrow."]}, "run_times": {"relaxation_and_ground_state": ["The learned potential PET-MAD, first guess at the structure, which DFT may not use (20 atoms): 11 s on 4 vCPUs (AMD EPYC).", "r²SCAN single point, 4 runs (20 atoms): from 13 s (3×3×3 k-mesh) to 27 s (128 k-points) on 4 vCPUs (AMD EPYC), summing to 79 s.", "r²SCAN relaxation (20 atoms, 4×4×4 k-mesh, 4 steps): 16 s on 16 vCPUs (Intel Xeon).", "r²SCAN single point with band energies, 2 runs (20 atoms, 4×4×4 k-mesh): 12 s (bands at 23 k-points) and 14 s (bands at 33 k-points) on 16 vCPUs (AMD EPYC).", "r²SCAN single point with band energies, 2 runs (20 atoms, 4×4×4 k-mesh, bands at 19 k-points): 33 to 52 s each on 4 vCPUs (AMD EPYC).", "r²SCAN+SOC single point with band energies (20 atoms, 3×3×3 k-mesh, bands at 9 k-points): 25 s on 16 vCPUs (AMD EPYC).", "Together these used 30 vCPU-minutes."]}}